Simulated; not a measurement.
{"material": "amorphous ZrO₂ on monolayer WS₂", "family": "amorphous insulators on monolayer channels", "design": {"channel": "WS2", "host": "Zr", "guest": null, "share": 0.2, "nitrogen": 0}, "what": "one periodic stack of amorphous ZrO₂ and monolayer WS₂, with two interfaces", "formula": "W12Zr37H8O78S24", "method": "A stack is periodic, with one perfect trigonal prismatic sheet of 12 formula units between the two faces of a film of the insulator. The film was melted and quenched alone by the learned potential PET-MAD, with every mass set to 25 u, and four hydrogens on each face, which extra anions balance (two H₂O in an oxide). Restraints kept it within 21 Å, the anions apart, and each hydrogen on an anion near its face. That potential, with D3's dispersion, laid the sheet on the film and set the stack's height. Then r²SCAN+rVV10 relaxed its atoms for up to about eight steps at Γ, and r²SCAN at one other k-point lined up the sheet and the film's middle by the potentials at their atoms. The insulator's edges are medians over 6 cells of the glass alone, which PET-MAD quenched and r²SCAN relaxed. They are from PBE0 with 1/ε∞ of exact exchange, in one snapshot of PET-MAD's zero-point and 300 K vibrations. The sheet is cut from the 2H crystal, as r²SCAN+rVV10 relaxes that. Its edges are the free sheet's in HSE06, each moved as spin–orbit coupling moves r²SCAN's. The code is our DFT code, but for the crystal, the spin–orbit shifts and the glass's ε∞, which are VASP's.", "check_against_measurements": {"summary": "This method failed its check, against 20 barriers for holes by photoemission on MoS₂ and WS₂ of one or more layers. A change of insulator was 1.31 eV off (root mean square), where 0.5 was allowed and predicting no change gives 1.28. The values were 1.0 eV off, and the worst, one each of TiO₂ and ZnO, 2.5 eV. Three changes of channel on silica were 0.95 eV off, against 0.57. Six conduction edges by internal photoemission were from 0.4 eV too low to 1.4 eV too high. These figures are from before hydrogen was tethered to the anions in the melt. The channel's gap, which the barrier for electrons subtracts, is unchecked, as are the density, the permittivity and the bonds.", "properties": {}}, "caveats": ["The barriers rest on the dipoles of the film's faces, which the potential and the assumed amount of hydrogen set, and the standard errors leave that out. The potential feels no long-range field, and nothing keeps a film unpolarised. So a stack's barriers are for the film's middle, between faces whose own can differ by 2 eV. An insulator that is grown on a sheet may meet it quite differently, and its screening of the sheet's gap isn't included.", "A stack has a gap if r²SCAN gives it over 0.3 eV at its one k-point. The others are averaged in, and the mean is unsound if they are the majority.", "By our own rule, a cell is partly crystallised if its cations' strongest Bragg peak is over half a perfect crystal's. Glassy ones have 0.15 to 0.4 of it, and some lie between.", "The hybrid's gaps of these glasses can miss those of real films by about 2 eV either way. Silica's is 9.9 eV against a measured 8.9 (Afanas'ev and Stesmans, 2000).", "The quick quench leaves defects in some films, such as molecules of water, or silicon with under four anions."], "against_photoemission": "In this design's mean, the barrier for holes is 0.22 eV below one group's measured value.", "this_stack": {"electron_barrier_ev": 1.099, "hole_barrier_ev": 2.259, "r2scan_gap_at_one_k_point_ev": 2.456}, "mean_of_all_stacks": {"electron_barrier_ev": 1.363, "hole_barrier_ev": 1.994, "percent_with_a_gap": 100.0}, "partly_crystallised": false, "strongest_bragg_peak_of_the_cations": 0.356, "closest_pair_across_without_hydrogen": {"atoms": "S–O", "angstrom": 2.89}, "hydrogens_on_no_anion": 0, "oxygens_with_two_or_more_hydrogens": 0, "quench_ps": 13.8, "structure_from_learned_potential": {"lattice_angstrom": [[10.97, 0.0, 0.0], [-5.485, 9.5, 0.0], [0.0, 0.0, 23.496]], "sites_fractional": [["W", 0.15, 0.6658, 0.0698], ["S", 0.8189, 0.3331, 0.0021], ["S", 0.8132, 0.3311, 0.135], ["W", 0.3157, 0.9971, 0.0679], ["S", 0.9845, 0.6654, 0.0024], ["S", 0.982, 0.6652, 0.1353], ["W", 0.1495, 0.1645, 0.0699], ["S", 0.8169, 0.8321, 0.002], ["S", 0.8151, 0.831, 0.1348], ["W", 0.3168, 0.4986, 0.0706], ["S", 0.9841, 0.166, 0.0033], ["S", 0.9813, 0.1626, 0.1363], ["W", 0.4824, 0.8317, 0.0681], ["S", 0.1496, 0.4967, 0.0057], ["S", 0.1496, 0.4996, 0.1373], ["W", 0.4825, 0.3322, 0.0678], ["S", 0.1487, 0.9986, 0.0023], ["S", 0.15, 0.9966, 0.1356], ["W", 0.6487, 0.665, 0.0681], ["S", 0.3148, 0.3328, 0.0035], ["S", 0.3175, 0.3311, 0.136], ["W", 0.816, 0.9981, 0.0685], ["S", 0.4802, 0.6631, 0.0024], ["S", 0.4847, 0.6677, 0.1356], ["W", 0.6494, 0.1655, 0.0671], ["S", 0.3147, 0.8295, 0.0018], ["S", 0.3183, 0.8336, 0.1351], ["W", 0.8162, 0.4989, 0.0683], ["S", 0.4819, 0.1651, 0.0008], ["S", 0.4825, 0.1654, 0.1329], ["W", 0.9827, 0.8313, 0.0688], ["S", 0.6499, 0.4986, 0.0014], ["S", 0.648, 0.4982, 0.1338], ["W", 0.9823, 0.3308, 0.0706], ["S", 0.6497, 0.9979, 0.0011], ["S", 0.649, 0.0001, 0.1333], ["Zr", 0.4963, 0.968, 0.416], ["O", 0.9318, 0.5273, 0.678], ["Zr", 0.4962, 0.2702, 0.568], ["Zr", 0.5728, 0.8297, 0.5223], ["O", 0.3909, 0.7833, 0.7019], ["O", 0.066, 0.0604, 0.4767], ["Zr", 0.0355, 0.1096, 0.3848], ["O", 0.5081, 0.3749, 0.3154], ["O", 0.7633, 0.5739, 0.4148], ["O", 0.28, 0.5338, 0.3331], ["Zr", 0.3428, 0.6498, 0.4109], ["O", 0.9673, 0.9086, 0.2603], ["Zr", 0.4179, 0.6722, 0.6429], ["Zr", 0.8381, 0.2481, 0.3565], ["O", 0.3678, 0.789, 0.485], ["Zr", 0.1338, 0.9011, 0.2905], ["O", 0.4226, 0.1013, 0.3981], ["O", 0.9816, 0.3069, 0.702], ["Zr", 0.3496, 0.3902, 0.3489], ["O", 0.1149, 0.5975, 0.403], ["O", 0.4251, 0.6364, 0.559], ["O", 0.1211, 0.0154, 0.7874], ["O", 0.8447, 0.9143, 0.3865], ["Zr", 0.1939, 0.7587, 0.5321], ["O", 0.8594, 0.0197, 0.7255], ["Zr", 0.4132, 0.4773, 0.507], ["O", 0.5896, 0.4938, 0.585], ["O", 0.4263, 0.3155, 0.7825], ["O", 0.6323, 0.0189, 0.7007], ["O", 0.4226, 0.038, 0.7386], ["O", 0.3193, 0.0698, 0.2818], ["Zr", 0.7467, 0.5545, 0.5129], ["Zr", 0.5292, 0.2533, 0.733], ["O", 0.2927, 0.469, 0.794], ["O", 0.8161, 0.2881, 0.4469], ["Zr", 0.447, 0.9761, 0.6513], ["O", 0.5989, 0.1316, 0.25], ["Zr", 0.2613, 0.0752, 0.4511], ["Zr", 0.6984, 0.6211, 0.6501], ["O", 0.9724, 0.5917, 0.4881], ["O", 0.6762, 0.0537, 0.8193], ["O", 0.1649, 0.9025, 0.6915], ["O", 0.6567, 0.9038, 0.249], ["Zr", 0.7685, 0.9919, 0.6433], ["O", 0.5528, 0.8916, 0.6036], ["O", 0.7189, 0.564, 0.8115], ["O", 0.5318, 0.3881, 0.489], ["O", 0.8932, 0.1081, 0.3206], ["O", 0.612, 0.0296, 0.4923], ["O", 0.0189, 0.2796, 0.4052], ["O", 0.8892, 0.7439, 0.6996], ["O", 0.7156, 0.3406, 0.3419], ["O", 0.5628, 0.1361, 0.5972], ["O", 0.3382, 0.7867, 0.8083], ["O", 0.6874, 0.6874, 0.3264], ["O", 0.0116, 0.2185, 0.8169], ["O", 0.2486, 0.2186, 0.882], ["Zr", 0.0173, 0.9777, 0.7118], ["O", 0.7868, 0.5218, 0.2412], ["O", 0.8795, 0.7761, 0.476], ["O", 0.17, 0.1985, 0.7085], ["O", 0.6329, 0.0778, 0.356], ["O", 0.9648, 0.9908, 0.6265], ["O", 0.6546, 0.478, 0.7132], ["O", 0.1792, 0.8615, 0.4604], ["O", 0.2966, 0.8162, 0.6072], ["O", 0.262, 0.2447, 0.4095], ["O", 0.7223, 0.3691, 0.5468], ["O", 0.6454, 0.7664, 0.6552], ["O", 0.7802, 0.9399, 0.5475], ["Zr", 0.5429, 0.5381, 0.7768], ["O", 0.2167, 0.4735, 0.6391], ["O", 0.1709, 0.7506, 0.2608], ["Zr", 0.6958, 0.7244, 0.4147], ["Zr", 0.9614, 0.9249, 0.5409], ["Zr", 0.5118, 0.1765, 0.3163], ["O", 0.3155, 0.3177, 0.5677], ["Zr", 0.5301, 0.8806, 0.7706], ["Zr", 0.1757, 0.5724, 0.8083], ["Zr", 0.7997, 0.8994, 0.2957], ["O", 0.4563, 0.5227, 0.686], ["O", 0.3607, 0.1034, 0.5218], ["Zr", 0.2296, 0.903, 0.7842], ["Zr", 0.0003, 0.7231, 0.4191], ["O", 0.1652, 0.2261, 0.3109], ["Zr", 0.8635, 0.2156, 0.7672], ["O", 0.2392, 0.4923, 0.4736], ["O", 0.163, 0.5719, 0.8899], ["O", 0.0719, 0.5999, 0.5883], ["O", 0.9762, 0.3429, 0.5415], ["O", 0.1035, 0.8655, 0.5682], ["Zr", 0.7508, 0.2053, 0.5357], ["Zr", 0.0229, 0.4257, 0.4647], ["O", 0.1077, 0.951, 0.374], ["Zr", 0.2965, 0.3376, 0.6531], ["Zr", 0.8587, 0.5333, 0.7621], ["Zr", 0.7427, 0.5283, 0.321], ["Zr", 0.0007, 0.4062, 0.6298], ["Zr", 0.1983, 0.2455, 0.8033], ["O", 0.3084, 0.9962, 0.8575], ["O", 0.6223, 0.6626, 0.499], ["Zr", 0.0368, 0.7335, 0.642], ["O", 0.9625, 0.4337, 0.7986], ["O", 0.5777, 0.7332, 0.7818], ["O", 0.8244, 0.1866, 0.6134], ["O", 0.4593, 0.5399, 0.4117], ["O", 0.0708, 0.6942, 0.7818], ["Zr", 0.1242, 0.5949, 0.3139], ["O", 0.4321, 0.2461, 0.656], ["O", 0.5644, 0.8098, 0.4264], ["O", 0.9693, 0.6714, 0.3351], ["O", 0.8496, 0.6878, 0.5867], ["O", 0.7231, 0.3033, 0.7564], ["O", 0.9701, 0.4059, 0.3023], ["O", 0.3524, 0.8123, 0.3671], ["H", 0.5548, 0.1241, 0.2136], ["H", 0.8154, 0.461, 0.2234], ["H", 0.6258, 0.9734, 0.2493], ["H", 0.1041, 0.2328, 0.2832], ["H", 0.1786, 0.1883, 0.9115], ["H", 0.0795, 0.5019, 0.9088], ["H", 0.6502, 0.0804, 0.8543], ["H", 0.2924, 0.0689, 0.8733]]}, "structure_after_r2scan": {"lattice_angstrom": [[10.97, 0.0, 0.0], [-5.485, 9.5, 0.0], [0.0, 0.0, 23.496]], "sites_fractional": [["W", 0.1129, 0.67, 0.069], ["S", 0.7814, 0.3359, 0.0016], ["S", 0.7769, 0.3339, 0.1347], ["W", 0.2799, 0.0015, 0.0671], ["S", 0.9468, 0.6686, 0.0012], ["S", 0.9464, 0.6701, 0.1351], ["W", 0.1128, 0.1687, 0.0691], ["S", 0.7792, 0.8348, 0.0011], ["S", 0.7798, 0.8345, 0.1347], ["W", 0.2799, 0.5023, 0.0699], ["S", 0.9468, 0.1694, 0.0022], ["S", 0.9449, 0.1659, 0.1363], ["W", 0.4456, 0.8346, 0.0673], ["S", 0.1103, 0.4995, 0.0052], ["S", 0.1122, 0.5027, 0.1367], ["W", 0.4461, 0.3356, 0.068], ["S", 0.1126, 0.0029, 0.0012], ["S", 0.1142, 0.0008, 0.1347], ["W", 0.6124, 0.6684, 0.068], ["S", 0.2787, 0.337, 0.0028], ["S", 0.2804, 0.335, 0.1361], ["W", 0.7796, 0.0013, 0.0681], ["S", 0.4444, 0.6663, 0.0014], ["S", 0.4476, 0.6707, 0.1355], ["W", 0.6122, 0.1683, 0.067], ["S", 0.2782, 0.8336, 0.0005], ["S", 0.2814, 0.8372, 0.1346], ["W", 0.7798, 0.5026, 0.0682], ["S", 0.446, 0.1694, 0.0003], ["S", 0.4454, 0.1679, 0.1339], ["W", 0.9462, 0.8351, 0.0678], ["S", 0.6129, 0.502, 0.0011], ["S", 0.6124, 0.502, 0.1348], ["W", 0.9447, 0.3332, 0.0701], ["S", 0.6133, 0.0015, 0.0004], ["S", 0.6119, 0.0013, 0.1332], ["Zr", 0.5051, 0.9673, 0.4166], ["O", 0.9452, 0.528, 0.6787], ["Zr", 0.507, 0.2683, 0.5676], ["Zr", 0.5823, 0.8279, 0.5228], ["O", 0.4025, 0.7837, 0.7013], ["O", 0.0742, 0.0587, 0.4771], ["Zr", 0.0421, 0.1077, 0.3851], ["O", 0.5149, 0.3738, 0.3159], ["O", 0.7717, 0.5733, 0.4145], ["O", 0.2867, 0.5332, 0.3342], ["Zr", 0.352, 0.6493, 0.4113], ["O", 0.9706, 0.9067, 0.2623], ["Zr", 0.429, 0.6714, 0.643], ["Zr", 0.8446, 0.247, 0.3572], ["O", 0.378, 0.7887, 0.4857], ["Zr", 0.1384, 0.8994, 0.2912], ["O", 0.4305, 0.1002, 0.399], ["O", 0.9961, 0.3088, 0.7021], ["Zr", 0.3564, 0.3894, 0.3488], ["O", 0.1245, 0.5975, 0.4034], ["O", 0.4347, 0.6344, 0.559], ["O", 0.133, 0.016, 0.786], ["O", 0.8505, 0.9133, 0.3865], ["Zr", 0.2038, 0.7582, 0.5319], ["O", 0.8722, 0.0211, 0.724], ["Zr", 0.4217, 0.4744, 0.507], ["O", 0.5995, 0.4922, 0.585], ["O", 0.4402, 0.3153, 0.7813], ["O", 0.6416, 0.0178, 0.7004], ["O", 0.4366, 0.0385, 0.7395], ["O", 0.3237, 0.0693, 0.2837], ["Zr", 0.7563, 0.5533, 0.5127], ["Zr", 0.5451, 0.254, 0.7327], ["O", 0.3052, 0.4655, 0.7903], ["O", 0.8248, 0.2891, 0.4472], ["Zr", 0.4552, 0.9751, 0.6514], ["O", 0.6036, 0.1373, 0.2492], ["Zr", 0.2689, 0.0742, 0.4512], ["Zr", 0.7097, 0.6198, 0.6497], ["O", 0.9811, 0.5913, 0.4884], ["O", 0.6983, 0.052, 0.8188], ["O", 0.1791, 0.902, 0.6913], ["O", 0.6645, 0.9113, 0.2482], ["Zr", 0.7786, 0.9911, 0.6431], ["O", 0.5607, 0.8896, 0.6037], ["O", 0.7318, 0.5632, 0.8112], ["O", 0.5407, 0.386, 0.4889], ["O", 0.8998, 0.1071, 0.3214], ["O", 0.6236, 0.0279, 0.492], ["O", 0.0246, 0.2753, 0.4066], ["O", 0.9019, 0.7466, 0.6981], ["O", 0.7216, 0.3397, 0.3432], ["O", 0.5731, 0.1331, 0.5961], ["O", 0.3509, 0.7868, 0.8068], ["O", 0.6934, 0.6866, 0.3268], ["O", 0.0266, 0.2165, 0.8173], ["O", 0.2685, 0.2183, 0.8805], ["Zr", 0.0279, 0.9773, 0.7108], ["O", 0.7852, 0.5147, 0.2416], ["O", 0.8886, 0.7756, 0.4756], ["O", 0.1821, 0.1975, 0.7075], ["O", 0.6394, 0.0765, 0.3558], ["O", 0.9765, 0.9921, 0.6258], ["O", 0.6697, 0.4786, 0.7132], ["O", 0.1897, 0.8607, 0.4602], ["O", 0.3044, 0.8144, 0.6073], ["O", 0.2696, 0.2436, 0.4096], ["O", 0.7319, 0.3677, 0.5467], ["O", 0.6576, 0.7662, 0.6545], ["O", 0.7894, 0.9394, 0.5478], ["Zr", 0.5557, 0.5383, 0.7765], ["O", 0.2301, 0.4738, 0.6398], ["O", 0.1786, 0.751, 0.2622], ["Zr", 0.704, 0.7235, 0.4149], ["Zr", 0.9702, 0.9235, 0.5414], ["Zr", 0.5173, 0.1772, 0.3173], ["O", 0.3264, 0.3171, 0.5682], ["Zr", 0.5434, 0.8824, 0.7706], ["Zr", 0.1934, 0.5713, 0.8075], ["Zr", 0.8022, 0.8986, 0.2956], ["O", 0.4719, 0.5237, 0.6858], ["O", 0.3688, 0.102, 0.522], ["Zr", 0.2411, 0.9019, 0.7838], ["Zr", 0.0089, 0.7226, 0.4195], ["O", 0.1706, 0.2258, 0.3114], ["Zr", 0.8806, 0.2193, 0.7682], ["O", 0.2478, 0.4906, 0.4736], ["O", 0.2021, 0.5685, 0.8884], ["O", 0.0815, 0.5978, 0.5879], ["O", 0.9852, 0.3408, 0.5414], ["O", 0.1127, 0.8641, 0.5681], ["Zr", 0.7604, 0.2037, 0.5356], ["Zr", 0.0322, 0.4252, 0.465], ["O", 0.1144, 0.9488, 0.3748], ["Zr", 0.3106, 0.3382, 0.6534], ["Zr", 0.8732, 0.533, 0.7633], ["Zr", 0.749, 0.5273, 0.3214], ["Zr", 0.0131, 0.4061, 0.6298], ["Zr", 0.2124, 0.2426, 0.8026], ["O", 0.3098, 0.9888, 0.8584], ["O", 0.6317, 0.6607, 0.4991], ["Zr", 0.0492, 0.7327, 0.6419], ["O", 0.9788, 0.4348, 0.8], ["O", 0.5871, 0.7323, 0.7815], ["O", 0.8347, 0.186, 0.614], ["O", 0.4671, 0.5384, 0.4117], ["O", 0.0832, 0.6935, 0.7817], ["Zr", 0.1323, 0.5934, 0.3142], ["O", 0.4458, 0.245, 0.656], ["O", 0.5727, 0.8083, 0.4268], ["O", 0.9772, 0.6712, 0.3355], ["O", 0.8599, 0.6865, 0.5859], ["O", 0.7386, 0.3034, 0.7566], ["O", 0.9774, 0.4043, 0.3036], ["O", 0.3621, 0.8117, 0.3675], ["H", 0.5518, 0.1243, 0.2144], ["H", 0.8042, 0.4493, 0.2215], ["H", 0.632, 0.9797, 0.2489], ["H", 0.1079, 0.2334, 0.2845], ["H", 0.205, 0.1911, 0.9123], ["H", 0.1313, 0.5066, 0.9151], ["H", 0.7144, 0.0447, 0.8588], ["H", 0.3014, 0.0674, 0.873]]}, "definitions": "The barrier for holes is the channel's valence edge less the insulator's, and that for electrons is the insulator's conduction edge less the channel's. By our own rule, the glass's valence edge passes over one filled level for every 20 anions, which in oxides usually puts it 0.2 to 0.7 eV under the highest, and with nitrogen can put it further. Its conduction edge passes over up to as many empty levels that are spread over fewer than ten atoms.", "run_times": ["r²SCAN and HSE06 on the channel in our DFT code, 2 runs (3 to 12 atoms): 22 to 28 s each on 16 vCPUs (AMD EPYC, Intel Xeon).", "melt, quench and vibrations of the glass with PET-MAD, 6 runs (99 atoms): 888 to 1,535 s each on 4 vCPUs (AMD EPYC, Intel Xeon).", "r²SCAN relaxation of the glass in our DFT code, 6 runs (99 atoms): 70 to 394 s each on 16 vCPUs (AMD EPYC, Intel Xeon).", "levels of the glass in our DFT code, once with HSE06 and twice with dielectric-dependent PBE0, 6 runs (99 atoms): 195 to 486 s each on 16 vCPUs (AMD EPYC, Intel Xeon).", "melt and quench of the film with PET-MAD, 16 runs (123 atoms): 1,994 to 2,267 s each on 4 vCPUs (AMD EPYC).", "relaxation of the sheet on the film with PET-MAD and D3, 16 runs (159 atoms): 308 to 803 s each on 4 vCPUs (AMD EPYC, Intel Xeon).", "r²SCAN+rVV10 relaxation of the stack in our DFT code, 16 runs (159 atoms): 62 to 184 s each on 16 vCPUs (AMD EPYC, Intel Xeon)."]}